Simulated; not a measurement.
{"formula": "CdZnSn2As4", "space_group": "I-4", "property": "phonon spectrum", "method": {"name": "harmonic phonons by finite displacements in r²SCAN+rVV10", "program": "The DFT code for the forces and phonopy 4.13 for the interpolation, with our own scripts for the force constants and sums", "known_error": "In our tests of r²SCAN on insulators without moments, the highest optical frequency at Γ, without any longitudinal shift, was typically 1.3% from the measured one (91 crystals) and the entropy at 298 K 1.2% (62), with nine in ten within about 6 and 4%, but one soft polar mode was 30% too low."}, "notes": ["The force constants are from frozen waves at 4 distinct wavevectors, on a superlattice that is at least 11 Å across.", "The band gap in r²SCAN+rVV10 is too small for Born charges, so the LO–TO splitting is left out near Γ, and the top of each band of modes may be too low. So may the highest frequency, and any gap between the bands may be too wide or not be real.", "The sums over the modes are given whether or not the crystal survives to each temperature, and leave out anharmonicity and thermal expansion.", "An instability between the calculated wavevectors could be missed, as could a weak one to a uniform strain.", "The Debye temperature is that of a Debye spectrum with the same mean frequency, and can lie far from the usual one, which rests on the sound waves.", "The dispersion's lines are in the reciprocal axes of the conventional cell, and run from Γ up to the wave that doubles the primitive cell. A point with * is interpolated, which is least sure for the lowest branches, and can make a real mode imaginary. Without the LO–TO splitting, its longitudinal modes may be too low at ζ = 0, and any interpolated point is less sure.", "Wavevectors q are in the reciprocal axes of the conventional cell.", "The values leave out spin–orbit coupling.", "The remaining notes are on the crystal's structure and ground state.", "The ground state's two gaps alone don't show whether spin–orbit coupling has inverted the bands."], "caution": "Some of these results are doubtful; see the notes after them.", "values": {"has_imaginary_modes": false, "highest_frequency_cm-1": 236, "optical_frequencies_at_gamma_cm-1": [52, 52, 66, 79, 82, 82, 152, 152, 176, 181, 184, 200, 209, 209, 215, 223, 223, 228, 228, 228, 236], "frequencies_at_zone_boundary_cm-1": {"q = (1/2, 1/2, 0)": [41, 42, 45, 47, 50, 57, 76, 77, 126, 133, 153, 160, 190, 201, 202, 208, 212, 213, 222, 225, 225, 228, 231, 236], "q = (0, 0, 1)": [45, 45, 52, 52, 52, 57, 57, 63, 104, 111, 167, 167, 198, 202, 208, 208, 208, 216, 223, 223, 229, 229, 232, 236], "q = (1/2, 0, 1/2)": [48, 52, 56, 61, 65, 68, 81, 84, 106, 117, 144, 148, 187, 190, 202, 210, 211, 214, 218, 229, 231, 233, 235, 236]}, "dispersion_cm-1": {"(ζ, 0, 0)": {"ζ = 0": [0, 0, 0, 52, 52, 66, 79, 82, 82, 152, 152, 176, 181, 184, 200, 209, 209, 215, 223, 223, 228, 228, 228, 236], "ζ = 1/4*": [30, 36, 52, 55, 59, 65, 72, 82, 85, 144, 147, 167, 186, 188, 194, 208, 211, 213, 221, 227, 228, 230, 232, 236], "ζ = 1/2*": [48, 54, 55, 58, 64, 74, 79, 83, 103, 128, 131, 155, 181, 196, 201, 210, 211, 215, 218, 229, 231, 232, 234, 236], "ζ = 3/4*": [49, 52, 54, 59, 61, 63, 65, 70, 108, 115, 146, 162, 187, 204, 204, 210, 214, 217, 221, 226, 229, 230, 233, 235], "ζ = 1": [45, 45, 52, 52, 52, 57, 57, 63, 104, 111, 167, 167, 198, 202, 208, 208, 208, 216, 223, 223, 229, 229, 232, 236]}, "(ζ, ζ, 0)": {"ζ = 0": [0, 0, 0, 52, 52, 66, 79, 82, 82, 152, 152, 176, 181, 184, 200, 209, 209, 215, 223, 223, 228, 228, 228, 236], "ζ = 1/8*": [21, 23, 40, 52, 57, 65, 73, 81, 85, 147, 151, 171, 185, 186, 195, 209, 210, 214, 223, 224, 228, 228, 231, 236], "ζ = 1/4*": [37, 45, 52, 53, 61, 70, 74, 78, 83, 144, 150, 162, 184, 191, 197, 209, 211, 213, 223, 224, 229, 232, 233, 234], "ζ = 3/8*": [44, 47, 48, 51, 58, 60, 68, 80, 106, 146, 150, 158, 186, 197, 204, 208, 211, 213, 222, 224, 229, 230, 231, 235], "ζ = 1/2": [41, 42, 45, 47, 50, 57, 76, 77, 126, 133, 153, 160, 190, 201, 202, 208, 212, 213, 222, 225, 225, 228, 231, 236]}, "(0, 0, ζ)": {"ζ = 0": [0, 0, 0, 52, 52, 66, 79, 82, 82, 152, 152, 176, 181, 184, 200, 209, 209, 215, 223, 223, 228, 228, 228, 236], "ζ = 1/4*": [14, 14, 28, 53, 53, 64, 77, 78, 78, 155, 155, 167, 183, 186, 206, 209, 209, 217, 223, 223, 227, 228, 228, 236], "ζ = 1/2*": [29, 29, 54, 54, 54, 60, 69, 69, 72, 150, 161, 161, 188, 191, 209, 209, 211, 222, 223, 223, 225, 229, 229, 236], "ζ = 3/4*": [40, 40, 52, 52, 53, 61, 61, 66, 83, 130, 166, 166, 194, 198, 209, 209, 211, 219, 223, 223, 229, 229, 229, 236], "ζ = 1": [45, 45, 52, 52, 52, 57, 57, 63, 104, 111, 167, 167, 198, 202, 208, 208, 208, 216, 223, 223, 229, 229, 232, 236]}}, "density_of_states": {"bin_width_cm-1": 20, "percent_of_modes": [0, 2, 17, 13, 3, 2, 4, 8, 1, 9, 18, 24]}, "mean_frequency_cm-1": 150, "mean_frequency_by_element_cm-1": {"Cd": 104, "Zn": 142, "Sn": 135, "As": 171}, "debye_temperature_of_the_mean_frequency_K": 288, "widest_gap_cm-1": 0, "zero_point_energy_meV_per_atom": 27.9, "vibrational_free_energy_meV_per_atom": {"50 K": 27, "100 K": 22, "200 K": -1, "298 K": -35, "600 K": -183, "1000 K": -437}, "vibrational_entropy_J_per_K_mol_atoms": {"50 K": 5.8, "100 K": 14.7, "200 K": 28.5, "298 K": 37.7, "600 K": 54.6, "1000 K": 67.3}, "isochoric_heat_capacity_J_per_K_mol_atoms": {"50 K": 9.0, "100 K": 16.8, "200 K": 22.3, "298 K": 23.7, "600 K": 24.6, "1000 K": 24.8}, "isochoric_specific_heat_at_298_K_J_per_g_K": 0.265, "mean_on_site_force_constant_N_per_m": {"Cd": 97, "Zn": 94, "Sn": 165, "As": 150}, "rms_displacement_along_one_axis_at_298_K_Å": {"Cd": 0.125, "Zn": 0.12, "Sn": 0.101, "As": 0.102}, "rms_displacement_along_one_axis_at_0_K_Å": {"Cd": 0.045, "Zn": 0.05, "Sn": 0.039, "As": 0.043}, "rms_displacement_by_axis_at_298_K_Å": {"Cd": {"c": 0.127, "perpendicular to c": 0.124}, "Zn": {"c": 0.119, "perpendicular to c": 0.12}, "Sn": {"c": 0.099, "perpendicular to c": 0.102}, "As": {"c": 0.103, "perpendicular to c": 0.102}}}, "structure": {"cell": {"a": 5.968, "c": 11.874}, "sites": [["Cd", "2a", 0, 0, 0], ["Zn", "2c", 0, 0.5, 0.25], ["Sn", "2b", 0, 0, 0.5], ["Sn", "2d", 0, 0.5, 0.75], ["As", "8g", 0.2376, 0.26, 0.3698]], "relaxed_in": "r²SCAN+rVV10", "starting_structure": "a calculated one from the Open Quantum Materials Database"}, "ground_state": {"method": "r²SCAN+rVV10", "program": "dft", "energy_above_hull_meV_per_atom": 6, "magnetic_order": "none"}, "notes_on_the_results": {"notes": ["With so small a gap the electrons are smeared by 0.15 eV, as a metal's are, which can put some of them across it.", "The zone's boundary is listed only where a wave doubles the cell. The softest mode there has 42% of its kinetic energy on Cd, 34% on As and 22% on Sn, and moves the atoms mostly perpendicular to c. Cd moves furthest.", "The spectrum has no gap wider than 6 cm⁻¹.", "The remaining notes are on the crystal's structure and ground state.", "In r²SCAN+rVV10, a gap as narrow as this crystal's is often half the real one, or less."]}, "run_times": {"this_property": ["r²SCAN+rVV10 single point, 59 runs: from 15 s (8 atoms, 576 k-points) to 93 s (16 atoms, 288 k-points) on 16 vCPUs (AMD EPYC), summing to 60 min.", "phonopy, phonon spectrum and thermal properties from given force constants (8 atoms): 2 s on 4 vCPUs (AMD EPYC).", "phonopy, phonon density of states from given force constants (8 atoms): 2 s on 4 vCPUs (AMD EPYC).", "phonopy, phonon dispersion from given force constants (8 atoms): 1 s on 4 vCPUs (AMD EPYC).", "Together these used 16 vCPU-hours."]}}